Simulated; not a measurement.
{"formula": "LiAlP2S6", "space_group": "C2/c", "property": "Bader charges", "method": {"name": "r²SCAN+rVV10, with Bader's analysis of the density", "program": "our DFT code", "known_error": "In our tests on over 100 crystals, our DFT code's and VASP's mean charges of an element differed by 0.01 e in the median, and by about 0.3 e at most, in perchlorates, where our DFT code's match a calculation with all the electrons."}, "notes": ["A Bader charge is not an oxidation state: in a salt it's usually smaller, and in an alloy it also counts how the atoms share the space.", "Our own script averages the atoms' charges, and gives any maximum of the density on a bond between two like atoms of a non-metal or metalloid to those atoms.", "The remaining notes are on the crystal's structure and ground state.", "A real form can lie above another if it is made at high pressure or temperature. DFT can also misrank two forms, as r²SCAN puts rutile above anatase, and hcp Co above bcc.", "The gap in r²SCAN+rVV10 is typically 20 to 30% too narrow, by our tests."], "caution": "The crystal's structure or ground state is in some doubt; see the notes after the results.", "values": {"mean_charges_e": {"Li": 0.9, "Al": 2.35, "P": 1.27, "S": -0.97}, "mean_basin_volumes_Å3": {"Li": 3.6, "Al": 4.8, "P": 10.8, "S": 29.1}}, "structure": {"cell": {"a": 6.762, "b": 10.319, "c": 11.771, "beta": 94.5}, "sites": [["Li", "4e", 0, 0.1514, 0.25], ["Al", "4e", 0, 0.5162, 0.25], ["P", "8f", 0.1501, 0.1625, 0.7194], ["S", "8f", 0.1509, 0.3304, 0.6283], ["S", "8f", 0.1562, 0.3456, 0.14], ["S", "8f", 0.1946, 0.0036, 0.624]], "relaxed_in": "r²SCAN+rVV10", "starting_structure": "a calculated one from the Materials Project"}, "ground_state": {"method": "r²SCAN+rVV10", "program": "our DFT code", "energy_above_hull_meV_per_atom": 7, "magnetic_order": "none"}, "notes_on_the_results": {"notes": ["The remaining notes are on the crystal's structure and ground state.", "The crystal lies 7 meV per atom above another structure of this formula, one from our own calculations in space group C2."]}, "run_times": {"this_property": ["Our DFT code, r²SCAN+rVV10 single point with Bader charges (20 atoms, 108 k-points): 15 s on 16 vCPUs (AMD EPYC)."]}}